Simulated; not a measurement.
{"formula": "ScRu", "space_group": "Pm-3m", "property": "Raman spectrum", "method": {"name": "harmonic modes at Γ, from force constants by perturbation theory in r²SCAN", "program": "The DFT code, with our own scripts for the modes and their symmetries", "known_error": "In our tests on 8 metals, half of 23 measured Raman lines were met within 2.1%, but three were 13 to 15% off."}, "notes": ["The k-points can move a metal's low modes far: in our tests a denser mesh raised one by half in one metal, and made a large imaginary one real in another."], "structure": {"cell": {"a": 3.193}, "sites": [["Sc", "1a", 0, 0, 0], ["Ru", "1b", 0.5, 0.5, 0.5]], "relaxed_in": "r²SCAN", "starting_structure": "a measured one from the Crystallography Open Database"}, "values": {"lines_allowed_by_symmetry": 0, "strongest_line_cm-1": null, "strongest_line_percent_of_area": null, "strongest_line_efficiency_1e-9_per_cm_per_sr": 0, "total_efficiency_1e-9_per_cm_per_sr": 0, "lines": [], "optical_modes_by_where_symmetry_allows_them": {"infrared": "T1u"}}, "ground_state": {"method": "r²SCAN", "program": "dft", "energy_above_hull_meV_per_atom": 0, "magnetic_order": "none"}, "notes_on_the_results": {"notes": ["There is no first-order Raman line. Weaker scattering by pairs of phonons isn't calculated.", "A separate calculation of its harmonic spectrum, by frozen waves, found no imaginary mode at its own wavevectors."]}, "run_times": {"this_property": ["r²SCAN DFPT Γ-point phonons with their ground state (2 atoms, 6,912 k-points): 29 s on 16 vCPUs (AMD EPYC)."]}}